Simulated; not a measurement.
{"formula": "AgZrBr6", "space_group": "C2/m", "property": "effective masses", "method": {"name": "r²SCAN+rVV10 without spin–orbit coupling or phonons, as the bare bands' conductivity masses, averaged over each edge's carriers at 300 K", "program": "The DFT code and BoltzTraP2 26.3.1", "known_error": "We have no test on magnets, whose masses depend strongly on the functional."}, "notes": ["A carrier's mass is the harmonic mean over directions.", "The distance to the next band is the least at one k-point, among the states within 0.1 eV of the edge.", "The masses are averaged over magnetic domains.", "The moments are held in their order, which a real crystal may have lost at 300 K. Another order, even of nearly the same energy, can halve or double a heavy mass.", "The remaining notes are on the crystal's structure and ground state.", "r²SCAN+rVV10 can choose the wrong magnetic order, or give one to a crystal that really has none."], "caution": "Some of these results are doubtful; see the notes after them.", "structure": {"cell": {"a": 6.759, "b": 11.303, "c": 6.789, "beta": 113.36}, "sites": [["Ag", "2a", 0, 0, 0], ["Zr", "2d", 0, 0.5, 0.5], ["Br", "4i", 0.2729, 0, 0.7268], ["Br", "8j", 0.2457, 0.1664, 0.2468]], "relaxed_in": "r²SCAN+rVV10", "starting_structure": "a calculated one from the Alexandria database"}, "values": {"electron_mass_mₑ": 2.6, "electron_masses_by_direction_mₑ": {"at 4° from [101]": 1.1, "along b": 4.9, "at 5° from [10−1]": 21}, "electron_mass_within_layers_mₑ": 2.1, "electron_density_of_states_mass_mₑ": 5.1, "effective_density_of_conduction_states_at_300_K_per_cm3": 2.9e+20, "distance_to_the_next_conduction_band_of_its_spin_eV": 2.04, "hole_mass_mₑ": 2.0, "hole_masses_by_direction_mₑ": {"along [101]": 1.0, "along b": 3.5, "at 2° from [10−1]": 4.4}, "hole_mass_within_layers_mₑ": 1.6, "hole_density_of_states_mass_mₑ": 4.6, "effective_density_of_valence_states_at_300_K_per_cm3": 2.5e+20, "distance_to_the_next_valence_band_of_its_spin_eV": 0.01}, "ground_state": {"method": "r²SCAN+rVV10", "program": "dft", "energy_above_hull_meV_per_atom": 37, "magnetic_order": "antiferromagnetic"}, "notes_on_the_results": {"notes": ["The gap of these bands, 0.32 eV, is well under HSE06's, 0.93, so their edges may be other states than the real ones, or have other shapes.", "The magnetic cell is twice as large as the crystal's primitive cell. That folds the bands, so the next band can be the same one, brought from another wavevector.", "The remaining notes are on the crystal's structure and ground state.", "In r²SCAN+rVV10, a gap as narrow as this crystal's is often half the real one, or less."]}, "run_times": {"this_property": ["r²SCAN+rVV10 single point with band energies, 7 runs (16 atoms, 256 k-points, spin-polarised): from 67 s (bands at 2 k-points) to 2.2 min (bands at 320 k-points) on 16 vCPUs (Intel Xeon), summing to 11 min.", "BoltzTraP2, band interpolation and Boltzmann transport (16 atoms, 14 bands, 706 irreducible k-points): 39 s on 4 vCPUs (AMD EPYC).", "Together these used 3.0 vCPU-hours."]}}